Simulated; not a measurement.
{"formula": "Ti2Pd2InSb", "space_group": "I-42d", "property": "Bader charges", "method": {"name": "r²SCAN, with Bader's analysis of the density", "program": "our DFT code", "known_error": "In our tests on over 100 crystals, our DFT code's and VASP's mean charges of an element differed by 0.01 e in the median, and by about 0.3 e at most, in perchlorates, where our DFT code's match a calculation with all the electrons."}, "notes": ["A Bader charge is not an oxidation state: in a salt it's usually smaller, and in an alloy it also counts how the atoms share the space.", "Our own script averages the atoms' charges, and gives any maximum of the density on a bond between two like atoms of a non-metal or metalloid to those atoms.", "The values leave out spin–orbit coupling.", "The remaining notes are on the crystal's structure and ground state.", "In an intermetallic compound, boride, carbide or silicide of a transition metal, the gap in r²SCAN can be too wide as well as too narrow."], "values": {"mean_charges_e": {"Ti": 1.46, "Pd": -1.38, "In": 0.05, "Sb": -0.2}, "mean_basin_volumes_Å3": {"Ti": 11.8, "Pd": 23.0, "In": 22.3, "Sb": 25.6}}, "structure": {"cell": {"a": 6.166, "c": 12.382}, "sites": [["Ti", "8c", 0, 0, 0.2454], ["Pd", "8d", 0.256, 0.25, 0.125], ["In", "4a", 0, 0, 0], ["Sb", "4b", 0, 0, 0.5]], "relaxed_in": "r²SCAN", "starting_structure": "a calculated one from the Open Quantum Materials Database"}, "ground_state": {"method": "r²SCAN", "program": "our DFT code", "energy_above_hull_meV_per_atom": 7, "magnetic_order": "none"}, "run_times": {"this_property": ["Our DFT code, r²SCAN single point with Bader charges (12 atoms, 144 k-points): 30 s on 4 vCPUs (AMD EPYC)."]}}